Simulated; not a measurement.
{"formula": "Ba2CaAlGe2", "space_group": "Ibam", "property": "magnetic ordering temperature, exchange couplings and magnons", "method": {"name": "r²SCAN linear response, with a classical Monte Carlo", "program": "The DFT code and UppASD 6.0.2"}, "notes": ["The spins are turned slightly, with all the electrons free to relax, and the energy is mapped on E = −Σ J e·e over pairs of unit vectors, so a positive J favours parallel spins.", "The response is on a k-mesh of 245 points, with 132 empty bands and a smearing of 0.1 eV.", "The model leaves out anisotropy, which can hold a collinear order against a small gain.", "The Curie–Weiss temperature is much rougher than an ordering temperature, and can have the wrong sign where couplings compete.", "A coupling's neighbours are the number of such pairs that an atom of its first site has, on average."], "caution": "Some of these results are doubtful; see the notes after them.", "structure": {"cell": {"a": 7.064, "b": 15.051, "c": 6.871}, "sites": [["Ba", "8j", 0.2168, 0.3228, 0], ["Ca", "4a", 0, 0, 0.25], ["Al", "4b", 0.5, 0, 0.25], ["Ge", "8j", 0.2152, 0.5918, 0]], "relaxed_in": "r²SCAN", "starting_structure": "a calculated one from the Alexandria database"}, "values": {"curie_temperature_K": null, "mean_field_temperature_K": null, "curie_weiss_temperature_K": 132, "model_keeps_the_order": false, "magnon_bandwidth_meV": null, "mean_spins_with_what_they_induce_μB": {"Ba": 0.42}, "chief_couplings": [{"pair": "Ba–Ba", "distance_Å": 4.1, "neighbours": 2, "J_meV": 10.0}, {"pair": "Ba–Ba", "distance_Å": 4.16, "neighbours": 2, "J_meV": 10.2}, {"pair": "Ba–Ba", "distance_Å": 4.6, "neighbours": 2, "J_meV": 3.6}, {"pair": "Ba–Ba", "distance_Å": 6.87, "neighbours": 2, "J_meV": -1.3}, {"pair": "Ba–Ba", "distance_Å": 7.75, "neighbours": 2, "J_meV": -2.1}, {"pair": "Ba–Ba", "distance_Å": 8.03, "neighbours": 4, "J_meV": -2.3}, {"pair": "Ba–Ba", "distance_Å": 8.56, "neighbours": 2, "J_meV": -2.1}, {"pair": "Ba–Ba", "distance_Å": 9.0, "neighbours": 4, "J_meV": 0.8}, {"pair": "Ba–Ba", "distance_Å": 9.0, "neighbours": 4, "J_meV": 0.0}]}, "ground_state": {"method": "r²SCAN", "program": "dft", "energy_above_hull_meV_per_atom": 69, "magnetic_order": "ferromagnetic", "kind_of_order_is_decided_in_this_method": false}, "notes_on_the_results": {"notes": ["No d or f shell in it has a moment of over 0.25 μB, so the model takes the atoms with the largest moments for its spins. Such moments needn't act as rigid spins, so its temperatures may be far off.", "In this calculation it is a metal.", "All of one atom's couplings add up to: Ba +34.0 meV. The model fades them out between 7 and 14 Å, and each sum is of the faded ones, though the chief couplings are given whole.", "Cooled in UppASD, the model ends in a spiral with a period of about 11 Å, 2.0 meV per spin below this order. That gain is 10.6% of the cooled state's energy. In that state the Ba–Ba pairs at 4.10 Å that are parallel in this order have a mean cosine of +0.14, and the Ba–Ba pairs at 8.03 Å that are parallel in this order have a mean cosine of −0.96.", "In a classical Monte Carlo (UppASD) the cooled state orders at 70 K, against 146 K in mean field. Since that state isn't the collinear order that was calculated, neither of its temperatures is given as a value. Couplings from small turns may not hold so far from the calculated order, so they suggest only that turning some spins would lower it. Moments this small change their size as they turn, which the model leaves out, so the temperatures may be wrong by a factor of two or more.", "The remaining notes are on the crystal's structure and ground state.", "The magnetic order is undecided, since a rougher run with opposed spins, which are slight within the atomic spheres, ended near or below parallel spins and wasn't followed up. DFT often gives a metal weak moments that the real one lacks, so this one's may not be real."]}, "run_times": {"this_property": ["r²SCAN single point (12 atoms, 48 k-points, spin-polarised, light settings): 34 s on 4 vCPUs (Intel Xeon).", "r²SCAN single point with exchange couplings (12 atoms, 245 k-points, spin-polarised): 21 min on 16 vCPUs (AMD EPYC).", "UppASD, classical Heisenberg Monte Carlo temperature scan with the model's ground state (4 spins and 252 couplings per cell, supercells of some thousands of spins): 38 s on 16 vCPUs (AMD EPYC).", "Together these used 5.7 vCPU-hours."]}}